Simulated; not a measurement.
{"formula": "Mg2CuGa3", "space_group": "Pmm2", "property": "relaxed structure and formation energy", "method": {"name": "r²SCAN", "program": "dft", "known_error": "On alloys and other crystals with few anions or none in our tests, it missed measured formation enthalpies by 0.05 eV per atom and volumes by 1.5% on average. Its competing phases and elements may have used any of our builds. Put on one zero, their energies agreed within 0.13 meV per atom in nine of ten, but about one magnetic run in fifty ended in another state."}, "notes": ["A learned potential took the relaxation's first steps, and DFT finished it. No distortion of lower symmetry was looked for, except any that an order of spins or orbitals brings, so the crystal may be unstable against one.", "The hull is built from a list of measured and predicted phases of these elements, in the same method. Most of those were relaxed by a learned potential and then loosely by DFT, which in a few left the potential's cell as it was.", "In our tests the cohesive energies of 22 transition metals missed by 0.4 eV per atom on average, and a compound carries its elements' errors in proportion.", "The states at the Fermi level are averaged over about 0.1 eV.", "A label such as Mg1 counts that element's sites, in the structure's order.", "The formation energy is relative to hcp Mg, fcc Cu and α-Ga.", "Our list of phases has no other structure of this formula, so none was compared."], "values": {"formation_energy_eV_per_atom": -0.13, "energy_above_hull_meV_per_atom": 56, "cohesive_energy_eV_per_atom": 2.77, "band_gap_eV": 0.0, "states_at_fermi_level_per_eV_per_atom": 0.29, "unenhanced_sommerfeld_coefficient_mJ_per_K2_per_mol_of_atoms": 0.69, "density_g_per_cm3": 5.19, "volume_Å3_per_atom": 17.14, "magnetic_order": "none", "dimensions_of_bonding": 3, "is_polar": true, "nearest_neighbours_Å": {"Cu–Ga": 2.41, "Ga–Ga": 2.51, "Mg–Ga": 2.82, "Mg–Cu": 2.83}, "neighbours": {"Mg1": "2 Cu at 2.83 Å, 10 Ga (4 at 2.90, 4 at 3.01 and 2 at 3.17 Å) and 2 Mg at 3.26 Å", "Mg2": "8 Ga (2 at 2.82, 4 at 2.97 and 2 at 3.08 Å), 4 Cu at 2.90 Å and 2 Mg at 3.26 Å", "Cu": "3 Ga (1 at 2.41 and 2 at 2.43 Å) and 6 Mg (2 at 2.83 and 4 at 2.90 Å)", "Ga1": "1 Cu at 2.41 Å, 2 Ga at 2.51 Å and 6 Mg (4 at 2.97 and 2 at 3.17 Å)", "Ga2": "2 Cu at 2.43 Å, 1 Ga at 2.52 Å and 6 Mg (2 at 2.82 and 4 at 2.90 Å)", "Ga3": "3 Ga (2 at 2.51 and 1 at 2.52 Å) and 6 Mg (4 at 3.01 and 2 at 3.08 Å)"}, "shortest_distances_of_other_pairs_Å": {"Cu–Cu": 3.26}, "lowest_mixture_of_other_formulas": [{"formula": "MgGa2", "space_group": "P6_3/mmc", "share_of_atoms": 0.5, "formation_energy_eV_per_atom": -0.149, "structure_is_from": "the Materials Project"}, {"formula": "MgCuGa", "space_group": "Cmcm", "share_of_atoms": 0.5, "formation_energy_eV_per_atom": -0.224, "structure_is_from": "our own calculations"}], "energy_above_that_mixture_meV_per_atom": 56}, "structure": {"cell": {"a": 3.258, "b": 4.245, "c": 7.436}, "sites": [["Mg", "1a", 0, 0, 0], ["Mg", "1b", 0, 0.5, 0.462], ["Cu", "1c", 0.5, 0, 0.3104], ["Ga", "1c", 0.5, 0, 0.6343], ["Ga", "1d", 0.5, 0.5, 0.1516], ["Ga", "1d", 0.5, 0.5, 0.8132]], "relaxed_in": "r²SCAN", "before_relaxation": {"source": "a calculated one from the Alexandria database", "space_group": "Pmm2", "cell": {"a": 3.172, "b": 4.389, "c": 7.614}, "sites": [["Mg", "1a", 0, 0, 0], ["Mg", "1b", 0, 0.5, 0.4717], ["Cu", "1c", 0.5, 0, 0.316], ["Ga", "1c", 0.5, 0, 0.6412], ["Ga", "1d", 0.5, 0.5, 0.1579], ["Ga", "1d", 0.5, 0.5, 0.8173]]}}, "notes_on_the_results": {"notes": ["No moments survive from a start with parallel spins."]}, "run_times": {"relaxation_and_ground_state": ["The learned potential PET-MAD, first guess at the structure, which DFT may not use (6 atoms): 12 s on 4 vCPUs (AMD EPYC).", "r²SCAN single point, 4 runs (6 atoms): from 8 s (108 k-points, spin-polarised) to 18 s (288 k-points, spin-polarised, light settings) on 4 vCPUs (AMD EPYC), summing to 51 s.", "r²SCAN relaxation (6 atoms, 378 k-points, 6 steps): 22 s on 4 vCPUs (AMD EPYC).", "r²SCAN relaxation (6 atoms, 880 k-points, 5 steps): 14 s on 16 vCPUs (AMD EPYC).", "r²SCAN single point with band energies (6 atoms, 432 k-points, bands at 366 k-points): 10 s on 16 vCPUs (AMD EPYC).", "Together these used 12 vCPU-minutes."]}}